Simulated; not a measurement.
{"material": "CrGe on InAlAs₂(001)", "family": "semiconductors under one contact", "design": {"semiconductor": "InAlAs2", "face": "(001)", "contact": "CrGe"}, "method": "Our DFT code. The contact is strained by up to 7% to fit the semiconductor's face, in up to eight orientations. For each, the learned potential PET-MAD searches where the two crystals end and how their outer atoms lie. Cells are ranked by its interface energy plus its energy for straining 1 nm of the contact. The lowest four, of those within 0.4 J/m² of the lowest, are relaxed in r²SCAN with PAW at 480 eV. Each alternates semiconductor and contact, with no vacuum and two interfaces, which are searched separately. Unless the face is polar, its barrier is the mean of the two. The electrostatic potential in the semiconductor's middle places the bulk's HSE06 band edges against r²SCAN's Fermi level, and the result is the mean over the cells. A cell's k-mesh is shifted to leave out the zone's centre and its other high-symmetry points, so that r²SCAN's narrow gap holds the Fermi level back less. VASP supplied the edges' small steps from the k-mesh to the true extrema, and the valence edge's rise by spin–orbit coupling.", "check_against_measurements": {"summary": "The calculated electron barriers were compared with 84 published values, for cleanly laid metals and a few silicides on 16 semiconductors, and their difference between two semiconductors under one contact was 0.42 eV off (root mean square), or 0.38 eV without two partly finished cases. Diamond, SiC, GaN and ZnO were then set aside, as their barriers had been 0.6 to 1.2 eV off in separate checks of changing the contact, and on the other eleven it was 0.30 eV off, against 0.58 eV for predicting none, with barriers that were 0.16 eV too low on average, and nearly 0.4 eV on ZnS, ZnTe and CdTe. The difference between two contacts on one III–V crystal was worse than predicting none, and so was that between two nitrides or other such compounds on Si or Ge. On Ge, counting a later comparison, six of the seven contacts that were calculated under 0.35 eV measure 0.49 to 0.60. The ordered alloys, InAs, GaSb, AlSb, AlP, BP, BAs, BeTe, CdSe, the polar faces of CdS, compound contacts on any of these but Si and Ge, hole barriers, interface energies and the effect of changing the face are unchecked.", "properties": {"electron barrier": {"bar": "missed, with an error in a change of 0.42 eV, against a bar of 0.40 and 1.50 for predicting no change, once two partly finished cases are counted", "least_change_taken_as_resolved": "0.45 eV"}}, "failed": {"a barrier's change between two contacts on one III–V crystal": "an error in a change of 0.22 eV, against a bar of 0.40 and 0.17 for predicting no change", "a barrier's change between two nitrides or other such compounds on Si or Ge": "an error in a change of 0.36 eV, against a bar of 0.40 and 0.26 for predicting no change"}}, "no_result": "4 of its 4 cells gave no result, as their electrons didn't reach self-consistency, their distances or energies were impossible, or their runs were lost.", "run_times": ["structure search with the learned potential PET-MAD, 5 runs (176 to 214 atoms): 801 to 1,668 s each on 16 vCPUs (AMD EPYC)."]}